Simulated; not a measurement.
{"defect": "interstitial H", "place": "0.3 Å into the monolayer WSe₂ from interface 1, monolayer WSe₂ under amorphous HfO₂", "stack": "amorphous HfO₂ on monolayer WSe₂", "series": ["interstitial H in a stack of amorphous HfO₂ on monolayer WSe₂, by its depth at interface 1, monolayer WSe₂ under amorphous HfO₂"], "model": "The clean cell has 210 atoms and is 13.2 × 11.4 Å in the plane. It repeats 6 Å of monolayer WSe₂ and 14 Å of amorphous HfO₂, with no vacuum. The periodic stack alternates unstrained monolayer WSe₂ with amorphous HfO₂, whose outermost O atoms are 12 Å apart, across van der Waals gaps. Two Se atoms have weak bonds, of 3.2 and 3.3 Å, to exposed Hf. The oxide's faces have 2.7 hydroxyl groups per nm². The oxide was melted and quenched alone, between flat walls, on the learned potential NEP89, and then annealed on the learned potential PET-MAD, while a restraint kept the film from polarising along the normal. This one was chosen from 8 that r²SCAN+rVV10 relaxed, by their energies, gaps, built-in fields and odd coordinations. r²SCAN+rVV10 aged it by keeping whichever of 126 local disturbances lowered it, and relaxed its atoms and its period. It is one model of many possible local structures.", "method": "Plane-wave PAW DFT in our DFT code, with waves that fade out about a cutoff of 510 eV and end at 561, the one k-point (¼, ¼, ¼) and 0.01 eV of Gaussian smearing. The meta-GGA r²SCAN and the screened hybrid HSE06 each relaxed all the atoms, at a fixed lattice. In this stack r²SCAN has rVV10 and HSE06 has D3(BJ), and the others have no dispersion. In the model that corrects for periodic images, the sheet has its bulk crystal's permittivities over one layer's spacing, and a further 0.6 Å of vacuum, with smoothed edges, parts it from the insulator on each side. That width was fitted to the far atoms' potentials in 58 charged states of such stacks with glasses, and in five with h-BN. The learned potential PET-MAD, which knows no charge, relaxed 88 starts near this site and proposed 28 forms. Rough neutral single points, and then the relaxed states' orbitals, suggested which charges could be stable with the Fermi level between about -1.6 and 3.2 eV on HSE06's scale below. No charge past ±4 was tried, nor past ±2 in a cell that differs from the clean one only by an O atom or an added H. r²SCAN relaxed the likeliest forms, and some that were built by rule, with the charge +1, 0 or −1. In each charge that it held, it also relaxed any new form among the lowest two that another learned potential found from those forms and 32 or more distortions. That search had two rounds, whose starts and forms are counted together, repeats included. The second had more and other distortions, and handed up to twice as many forms to r²SCAN. HSE06 relaxed the lowest of them and further starts, with the charge +1, 0 or −1. Each charge's lowest state was then solved again, in every functional, with a free spin and a search for lower electronic states. A charge counts only if it stays at the defect. Its periodic images are removed by this study's own solution of Komsa and Pasquarello's model, with a Gaussian charge and a fitted dipole between layers of calculated permittivity, lined up at the far atoms. As a check, HSE06 relaxed each state again in a cell of twice the area, without that search. A layer's band edges are calculated apart, in the same functional on a k-mesh, and lined up by the potential at its inner atoms. They are the bulk material's, and lack a thin layer's confinement, though a monolayer's are those of the lone sheet. A crystal's have r²SCAN's shift from spin–orbit coupling, which nothing else has, and a glass's lie in the tails of its bands. No energy has vibrations or temperature.", "known_errors": "Against 10 measured levels of dangling bonds at Si and SiC under SiO₂, HSE06 was 0.58 eV off on average (28% of the gap). That failed our check, as it did no better between like cases than predicting no change. On Si its +1/0 levels were on average 0.31 eV too low (28%), and its 0/−1 levels 0.13 eV too high (12%). On SiC those of a C adatom over a second-layer C, which may not be the measured centre, were 2.01 eV too high (62%). Against 46 measured levels of main-group defects in bulk crystals, placed in the middle of such stacks' channels, HSE06 gave a value for 43, and was 0.13 eV off on average (7% of the gap). That missed our marks, but beat predicting no change between like cases. Against 24 measured levels of transition metals placed likewise, HSE06 was 0.18 eV off on average (13% of the gap). That passed our check. Against 9 measured levels in insulators, which are less surely assigned, HSE06 gave a value for 7, and was 0.54 eV off on average (8% of the insulator's calculated gap), mostly too low. That missed our marks, but beat predicting no change between like cases. Against 36 measured valence offsets at insulators, HSE06 was 0.73 eV off on average (36% of their size), mostly too low. That missed our marks, but beat predicting no change between like cases. HSE06's isotropic hyperfine couplings were a median of 22% from 9 measured ones. That missed our marks, but beat predicting no change between like cases. A 4×4 k-mesh moved r²SCAN's formation energies of seven defects by up to 0.03 eV (about 1%) in a stack on Si that is 12 Å wide, and a Si vacancy's by 0.18 eV (about 5%) in one of 11 Å. The search for forms had one round unless the method says two, and it can miss a lower one, above all in a glass. After one round, a harder search put some charge over 0.1 eV lower in r²SCAN in 18 of 70 random defects, by 0.55 eV on average (19% of those formation energies) and up to 1.3. After two, a third round did so in 8 of 50 others, by 0.47 eV on average (23% of those formation energies) and up to 1.0. A state with fewer than two unpaired electrons had our DFT code's light search for lower electronic states, and its standard one lowered none of 180 such states. In 139 defects, VASP's r²SCAN levels on the same structures differed by 0.02 eV on average (0.8% of the first layer's HSE06 gap).", "notes": ["At a level outside the gap of monolayer WSe₂, one of the two charges would in time give its carrier to those bands. It stays at the defect here, since this thin cell's gap is wider or its own atoms hold it."], "conventions": "Edges, levels and orbitals count from each functional's own valence edge of monolayer WSe₂, where that layer comes nearest to the defect. A formation energy has the Fermi level there, and exchanges atoms with H₂ molecules. Atoms keep their numbers in the clean stack. The near atoms' places count from the defect's centre, with z across the layers. Each is at its periodic image nearest that, so a bond may cross the cell's edge. An IAO charge is an atom's charge in our DFT code's intrinsic atomic orbitals. A distortion leaves out any shift of the whole sheet against the film.", "band_edges_eV": {"HSE06": {"monolayer WSe₂": {"valence": 0.0, "conduction": 1.75}, "amorphous HfO₂": {"valence": -2.36, "conduction": 3.19}}, "HISS": {"monolayer WSe₂": {"valence": 0.0, "conduction": 1.82}, "amorphous HfO₂": {"valence": -2.9, "conduction": 3.46}}, "TASK": {"monolayer WSe₂": {"valence": 0.0, "conduction": 1.49}, "amorphous HfO₂": {"valence": -1.87, "conduction": 3.45}}, "r²SCAN": {"monolayer WSe₂": {"valence": 0.0, "conduction": 1.41}, "amorphous HfO₂": {"valence": -1.81, "conduction": 2.61}}}, "lowest held charges as the Fermi level rises through the gap of monolayer WSe₂": {"HSE06": ["+1", "−1"], "HISS": ["+1", "−1"], "TASK": ["+1"], "r²SCAN": ["+1", "−1"]}, "charge_transition_levels": [{"charges": "+1/0", "eV": {"HSE06": 3.19, "HISS": 3.49, "TASK": 3.18, "r²SCAN": 2.73}, "against monolayer WSe₂": {"over the conduction edge": ["HSE06", "HISS", "TASK", "r²SCAN"]}, "in_HSE06": {"both_charges_can_be_the_lowest": false, "note": "The two charges differ in their bonds, so the distortion and any relaxation energy include that rebonding, which may have a barrier.", "from the edges of monolayer WSe₂, eV": {"over_valence": 3.19, "under_conduction": -1.44}, "from the edges of amorphous HfO₂, eV": {"over_valence": 5.55, "under_conduction": 0.0}, "eV in a cell of twice the area": 3.2}}, {"charges": "+1/−1", "eV": {"HSE06": 1.59, "HISS": 1.71, "TASK": 1.6, "r²SCAN": 1.32}, "against monolayer WSe₂": {"in the gap": ["HSE06", "HISS", "r²SCAN"], "over the conduction edge": ["TASK"]}, "in_HSE06": {"both_charges_can_be_the_lowest": true, "note": "The two charges differ in their bonds, so the distortion and any relaxation energy include that rebonding, which may have a barrier.", "from the edges of monolayer WSe₂, eV": {"over_valence": 1.59, "under_conduction": 0.16}, "from the edges of amorphous HfO₂, eV": {"over_valence": 3.95, "under_conduction": 1.6}, "eV in a cell of twice the area": 1.6}}, {"charges": "0/−1", "eV": {"HSE06": -0.01, "HISS": -0.07, "TASK": 0.03, "r²SCAN": -0.09}, "against monolayer WSe₂": {"under the valence edge": ["HSE06", "HISS", "r²SCAN"], "in the gap": ["TASK"]}, "in_HSE06": {"both_charges_can_be_the_lowest": false, "from the edges of monolayer WSe₂, eV": {"over_valence": -0.01, "under_conduction": 1.76}, "from the edges of amorphous HfO₂, eV": {"over_valence": 2.35, "under_conduction": 3.2}, "at the fixed atoms of charge 0": {"vertical_level_eV": 0.33, "relaxation_energy_eV": 0.34}, "eV in a cell of twice the area": 0.0}}], "U = E(q+1) + E(q−1) − 2E(q), in eV, by q": {"0": {"HSE06": -3.2, "HISS": -3.57, "TASK": -3.15, "r²SCAN": -2.83}}, "charge_states": [{"charge": "+1", "formation_energy_eV": {"HSE06": -1.45, "HISS": -1.48, "r²SCAN": -1.07}, "in_HSE06": {"net_spin_moment_mu_B": 0, "atoms": [{"atom": "H211", "bonds_angstrom": {"O122": 0.965}, "iao_charge": 0.37}], "new_bonds_angstrom": {"O122–H211": 0.96}, "largest_move_of_a_host_atom_angstrom": {"within 5 Å": 0.18, "beyond": 0.12}, "included_correction_for_periodic_images_eV": 0.05, "near_atoms_angstrom": {"Se7": [-1.54, -0.72, -1.26], "Hf94": [-0.98, 0.25, 1.96], "Se18": [1.73, -0.72, -1.29], "Se21": [0.11, 2.14, -1.32], "O132": [1.02, -0.13, 2.3], "O150": [-1.49, 1.94, 1.12], "W17": [0.09, -1.68, -2.94], "O185": [-0.92, -1.75, 2.87], "W20": [-1.58, 1.18, -2.92], "W32": [1.73, 1.16, -2.96], "O128": [-2.91, -0.54, 2.15], "Se39": [0.08, -3.6, -1.3], "O136": [-1.09, 1.45, 3.55], "Se10": [-3.25, 2.11, -1.27], "Se33": [3.36, 2.12, -1.29], "Hf73": [0.89, -1.66, 3.75], "H211": [-4.07, -3.43, 0.94], "O122": [-4.1, -3.46, 1.9]}}, "change of HSE06's formation energy in a cell of twice the area, eV": 0.0, "higher_forms_without_the_electronic_search": {"r²SCAN": [{"eV_higher": 0.52, "net_spin_moment_mu_B": 0, "new_bonds_angstrom": {"O132–H211": 0.98}}, {"eV_higher": 0.95, "net_spin_moment_mu_B": 0, "new_bonds_angstrom": {"O128–H211": 0.98}}, {"eV_higher": 2.24, "net_spin_moment_mu_B": 0, "new_bonds_angstrom": {"Se2–H211": 1.73, "W6–H211": 1.8}}, {"eV_higher": 2.37, "net_spin_moment_mu_B": 0, "new_bonds_angstrom": {"W17–H211": 1.78, "Se18–H211": 1.75}}]}}, {"charge": "0", "formation_energy_eV": {"HSE06": 1.74, "HISS": 2.01, "r²SCAN": 1.66}, "in_HSE06": {"net_spin_moment_mu_B": 1, "atoms": [{"atom": "H211", "bonds_angstrom": {"Hf94": 2.108}, "iao_charge": -0.19}, {"atom": "Hf65", "bonds_angstrom": {"O190": 1.921, "O144": 2.027, "O125": 2.078, "O187": 2.096, "O177": 2.13, "O183": 2.514}, "iao_charge": 1.54, "iao_charge_in_the_clean_stack": 1.55}, {"atom": "O178", "bonds_angstrom": {"Hf95": 2.137, "Hf67": 2.19, "Hf62": 2.196}, "bond_angles_degrees": [91.7, 99.3, 165.8], "iao_charge": -0.83, "iao_charge_in_the_clean_stack": -0.86}], "new_bonds_angstrom": {"Hf94–H211": 2.11}, "broken_bonds_angstrom": {"Hf65–O178": 2.94}, "largest_move_of_a_host_atom_angstrom": {"within 5 Å": 0.19, "beyond": 0.22}, "hirshfeld_spins": {"H211": 0.2, "W29": 0.16, "W6": 0.15, "W35": 0.12}, "hyperfine_couplings_MHz": [{"atom": "H211", "isotope": "H-1", "isotropic": 560.0, "principal_values": [553.5, 556.8, 569.8]}, {"atom": "Se7", "isotope": "Se-77", "isotropic": 392.2, "principal_values": [350.7, 373.6, 452.2]}, {"atom": "Hf94", "isotope": "Hf-177", "isotropic": 65.0, "principal_values": [57.6, 57.9, 79.6]}, {"atom": "W6", "isotope": "W-183", "isotropic": 11.8, "principal_values": [1.4, 13.7, 20.4]}], "localised_orbitals": [{"eV": 0.26, "spin": "down", "filling": 0.0, "share_on_the_near_atoms": 0.5, "largest_shares": {"H211": 0.23, "W6": 0.09, "W29": 0.09, "W35": 0.06}}], "included_correction_for_periodic_images_eV": -0.01, "near_atoms_angstrom": {"H211": [0.0, 0.0, 0.0], "Hf94": [-0.89, 0.32, 1.89], "Se18": [1.6, -0.77, -1.28], "Se7": [-1.67, -0.78, -1.29], "Se21": [-0.01, 2.07, -1.32], "O132": [1.13, -0.04, 2.35], "O150": [-1.5, 2.04, 1.1], "O185": [-0.83, -1.68, 2.77], "W17": [-0.02, -1.73, -2.94], "W32": [1.62, 1.11, -2.96], "W20": [-1.69, 1.12, -2.92], "O128": [-2.84, -0.44, 2.11], "Se39": [-0.04, -3.65, -1.3], "O136": [-1.01, 1.55, 3.51], "Se33": [3.25, 2.07, -1.28], "Se10": [-3.36, 2.05, -1.26], "Hf73": [0.94, -1.6, 3.73], "O125": [1.9, -4.46, -7.61], "O187": [4.72, -2.25, -7.54], "O177": [2.66, -2.21, -9.2], "Hf65": [3.73, -3.88, -8.42], "O190": [4.44, -5.36, -7.43], "Hf95": [-5.19, -4.85, -8.48], "Hf67": [5.5, 4.75, -8.46], "O144": [3.3, -4.53, 9.84], "O183": [5.05, -2.63, 9.97], "Hf62": [-6.52, -3.49, 8.95], "O178": [6.2, -4.95, -9.61]}}, "change of HSE06's formation energy in a cell of twice the area, eV": 0.01, "higher_forms_without_the_electronic_search": {"r²SCAN": [{"eV_higher": 0.28, "net_spin_moment_mu_B": 1, "new_bonds_angstrom": {"Se39–H211": 1.61}}, {"eV_higher": 0.51, "net_spin_moment_mu_B": 1, "new_bonds_angstrom": {"W6–H211": 1.83, "Se7–Hf94": 3.03, "Se7–H211": 1.68}}]}}, {"charge": "−1", "formation_energy_eV": {"HSE06": 1.73, "HISS": 1.93, "r²SCAN": 1.57}, "in_HSE06": {"net_spin_moment_mu_B": 0, "atoms": [{"atom": "H211", "bonds_angstrom": {"Hf94": 1.875}, "iao_charge": -0.35}, {"atom": "Hf54", "bonds_angstrom": {"O114": 2.006, "O177": 2.054, "O191": 2.087, "O127": 2.094, "O164": 2.136, "O102": 2.246}, "iao_charge": 1.51, "iao_charge_in_the_clean_stack": 1.52}, {"atom": "O148", "bonds_angstrom": {"Hf75": 2.04, "Hf66": 2.08, "Hf92": 2.136}, "bond_angles_degrees": [100.5, 112.9, 142.0], "iao_charge": -0.77, "iao_charge_in_the_clean_stack": -0.78}, {"atom": "Hf65", "bonds_angstrom": {"O190": 1.914, "O144": 2.026, "O125": 2.066, "O187": 2.094, "O177": 2.135, "O183": 2.515}, "iao_charge": 1.54, "iao_charge_in_the_clean_stack": 1.55}, {"atom": "O178", "bonds_angstrom": {"Hf95": 2.127, "Hf62": 2.176, "Hf67": 2.189}, "bond_angles_degrees": [91.8, 99.7, 166.7], "iao_charge": -0.82, "iao_charge_in_the_clean_stack": -0.86}], "new_bonds_angstrom": {"Hf94–H211": 1.87}, "broken_bonds_angstrom": {"Hf54–O148": 2.87, "Hf65–O178": 3.02}, "largest_move_of_a_host_atom_angstrom": {"within 5 Å": 0.28, "beyond": 0.27}, "included_correction_for_periodic_images_eV": 0.05, "near_atoms_angstrom": {"H211": [-0.08, 0.05, 0.19], "Hf94": [-0.87, 0.31, 1.87], "Se18": [1.6, -0.82, -1.31], "Se7": [-1.73, -0.83, -1.33], "Se21": [-0.04, 2.05, -1.34], "O132": [1.15, -0.02, 2.44], "O150": [-1.54, 2.04, 1.12], "O185": [-0.81, -1.67, 2.81], "W17": [-0.05, -1.75, -2.97], "W32": [1.59, 1.08, -2.98], "O128": [-2.83, -0.45, 2.12], "W20": [-1.71, 1.09, -2.95], "Se39": [-0.07, -3.68, -1.34], "O136": [-0.97, 1.62, 3.53], "Se33": [3.22, 2.04, -1.31], "Se10": [-3.38, 2.01, -1.29], "Hf73": [0.96, -1.59, 3.76], "O114": [0.37, -1.39, -7.69], "O164": [3.05, 0.25, -8.33], "Hf75": [3.67, 0.98, 8.08], "O125": [1.89, -4.45, -7.61], "O187": [4.68, -2.23, -7.53], "O127": [0.77, -1.41, 9.0], "Hf54": [1.34, -0.62, -9.27], "O191": [1.2, 1.46, -9.38], "O102": [-0.85, -0.26, -9.59], "Hf66": [3.4, -2.87, 8.64], "O148": [3.53, -0.82, 9.02], "O177": [2.66, -2.19, -9.23], "Hf65": [3.71, -3.86, -8.4], "O190": [4.47, -5.33, -7.44], "Hf92": [4.49, -0.84, -9.21], "Hf95": [-5.18, -4.85, -8.49], "Hf67": [5.51, 4.76, -8.47], "O144": [3.3, -4.52, 9.86], "O183": [5.06, -2.64, 10.0], "Hf62": [-6.51, -3.49, 8.96], "O178": [6.23, -4.97, -9.64]}}, "change of HSE06's formation energy in a cell of twice the area, eV": 0.03, "higher_forms_without_the_electronic_search": {"HSE06": [{"eV_higher": 0.08, "net_spin_moment_mu_B": 0, "new_bonds_angstrom": {"Hf64–O194": 2.46, "Hf68–H211": 2.17, "Hf73–O162": 2.32, "Hf73–H211": 2.41, "Hf82–O185": 2.34, "Hf94–H211": 2.06}, "broken_bonds_angstrom": {"Hf51–O122": 3.4, "Hf62–O178": 3.03, "Hf65–O183": 2.89, "Hf80–O194": 3.59, "Hf86–O162": 3.56}}], "r²SCAN": [{"eV_higher": 0.15, "net_spin_moment_mu_B": 0, "new_bonds_angstrom": {"Hf68–H211": 2.18, "Hf73–H211": 2.26, "Hf82–O185": 2.33, "Hf94–H211": 2.41}}, {"eV_higher": 1.24, "net_spin_moment_mu_B": 0, "new_bonds_angstrom": {"Se39–H211": 1.77}}, {"eV_higher": 1.27, "net_spin_moment_mu_B": 0, "new_bonds_angstrom": {"W6–H211": 1.64, "Se7–Hf94": 2.77, "Se7–H211": 1.91}, "broken_bonds_angstrom": {"W6–Se7": 3.52}}]}}], "agreement_of_the_functionals": {"formation_energies_of_one_sign": "3 of 3"}, "run_times": ["r²SCAN relaxation in our DFT code, 24 runs (210 to 211 atoms): 117 to 1,410 s each on 16 vCPUs (AMD EPYC, AMD EPYC 9755, Intel Xeon, Intel Xeon 6975P-C, Intel Xeon Platinum 8488C).", "search of the defect's forms with the learned potential PET-MAD, 2 runs (211 atoms): 332 to 367 s each on 16 vCPUs (AMD EPYC, Intel Xeon).", "r²SCAN single point with a search for lower states in our DFT code, 4 runs (210 to 211 atoms): 329 to 808 s each on 32 vCPUs (AMD EPYC, Intel Xeon).", "r²SCAN rough single points on the proposed forms in our DFT code, 8 runs (211 atoms): 173 to 336 s each on 16 vCPUs (AMD EPYC, AMD EPYC 9755, AMD EPYC 9R45, Intel Xeon, Intel Xeon 6975P-C).", "relaxations with a learned potential, and not DFT, 6 runs (211 atoms): 7 to 14 s each on one shared H100.", "r²SCAN relaxation in our DFT code (211 atoms): 24 s on one H100.", "HSE06 relaxation in our DFT code, 2 runs (210 to 420 atoms): 37 to 58 s each on one H200.", "HSE06 single point with a search for lower states in our DFT code (210 atoms): 66 s on one H200.", "HSE06 relaxation in our DFT code, 4 runs (211 atoms): 1,259 to 2,248 s each on 32 vCPUs (AMD EPYC, Intel Xeon).", "HSE06 single point with a search for lower states in our DFT code, 3 runs (211 atoms): 67 to 76 s each on one H100.", "HISS single point with a search for lower states in our DFT code (211 atoms): 3,071 s on 32 vCPUs (Intel Xeon).", "HISS single point with a search for lower states in our DFT code (210 atoms): 122 s on one H200.", "HISS single point with a search for lower states in our DFT code, 2 runs (211 atoms): 102 to 105 s each on one H100.", "TASK single point with a search for lower states in our DFT code, 2 runs (211 atoms): 30 to 31 s each on one H100.", "TASK single point with a search for lower states in our DFT code, 2 runs (210 to 211 atoms): 364 to 441 s each on 32 vCPUs (AMD EPYC).", "HSE06 single point with a search for lower states in our DFT code (211 atoms): 1,648 s on 32 vCPUs (AMD EPYC).", "HSE06 relaxation in our DFT code, 3 runs (421 atoms): 5,028 to 5,089 s each on 60 vCPUs (AMD EPYC, Intel Xeon).", "HSE06 relaxation in our DFT code, 2 runs (421 atoms): 41 to 75 s each on one H100."]}